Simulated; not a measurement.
{"film": "amorphous In–Ga–Zn oxide (In:Ga:Zn = 2:1:3)", "defect": "an oxygen vacancy", "method": "Plane-wave PAW DFT in VASP 6.6.1, with the potentials In_d, Ga_d_GW, Zn, O and H, at 450 eV, in a periodic amorphous cell of about 72 metal atoms, made self-consistent at the one k-point (¼, ¼, ¼). Each run begins with a rough one in PBEsol, which in a charged cell gives a BRMIX warning, as it starts from neutral atoms. Every run is a single point at a structure that r²SCAN relaxed in our DFT code, in a cell that a learned potential had quenched. A defect's structure is a minimum from a search about one site. It needn't be the lowest there, nor its charge the stable one. The cell has one defect for about 100 O, and a uniform background cancels any charge. Its O are matched to the perfect film's by the least movement, which also names any vacant site, and a distance from the defect is from the nearest of that site and its H. r²SCAN and LAK are meta-GGAs, and HSE06 is a screened hybrid. A quadrupole coupling, as NMR sees it, is C_Q = eQV_zz/h, where V_zz is the largest principal value in size of the electric field gradient at the nucleus, with the atoms at rest and no spin. η is that tensor's asymmetry, from 0 to 1, and near 1 the sign of C_Q means little. Q is 2.85783 for ²H, −25.58 for ¹⁷O, 772 for ¹¹⁵In, 107 for ⁷¹Ga and 122 for ⁶⁷Zn, in mb (Pyykkö, Mol. Phys. 116, 1328, 2018), the last good to 8%. The cores are frozen, so their polarisation is left out. The atoms described are any H, any hydroxyl's O, the nearest metal to any H on metal and, where electrons are trapped, the nearby metal or pair of metals whose spheres gain most s electrons in r²SCAN. Beside an H, those must also match the metals that hold the electrons in our DFT code. If that leaves no O or no metal, the most changed one is added, which is that within 4 Å whose 1s level the defect moves most, up or down. In, Ga and Zn count as bonded to O within 2.65, 2.35 and 2.5 Å, and to H within 2.45, 2.2 and 2.25, and H to O within 1.3.", "film's_making": "The film is modelled by 7 cubic, periodic and stoichiometric cells of 162 atoms, with no surface and no hydrogen of their own. A learned potential cooled each from a melt, at 10 K/ps from 1,900 to 700 K, at no pressure. 3 more of this film's cells were dropped for beginning to crystallise. r²SCAN relaxed the cells to zero pressure, though a cube keeps a shear stress of about 1 GPa, and aged them: it put a vacancy (neutral, and +2) or a proton at each O, or a hydride beside each metal atom, relaxed, undid that and relaxed again, and kept any form that was over 0.04 eV lower with no O–O or metal–metal bond. A wider search can still find lower ones. A sputtered or ALD film isn't made so, and its structure may differ.", "known_errors": "Against PySCF's r²SCAN with all electrons in 11 small molecules, the gradients at In, Ga and Zn were on average 10 to 12% too small with the usual potentials, and 2 to 4% with semicore ones, which free the next s and p shells. With either they were about 4% too small at O, and 3% too large at H. In four cells of amorphous InGaZnO₄, semicore potentials raised In's by 10%, Ga's by 9% and Zn's by 4%. No value here is corrected for that. In five defects' cells with the usual potentials, a cutoff of 600 eV or four k-points moved an element's in r²SCAN by under 1% on average. No larger cell was tried, and no second code has repeated a film.", "lab_check": "Against seven measured couplings of Zn, Ga and O in crystalline oxides and hydroxides, r²SCAN's median miss was 20%, which misses our bar of 15%, LAK's 20% and HSE06's 18%. r²SCAN's were 20 to 26% too small at three Ga, 43% at the one Zn, and up to 17% too large at three O. With semicore potentials, which we tried afterwards, its median miss was 18%. We found none at In or H, or in a film.", "series": "Quadrupole couplings: oxygen vacancies in amorphous In–Ga–Zn oxide (In:Ga:Zn = 2:1:3)", "cell": {"name": "cell 7, site 72, from a later search", "atoms_with_no_defect": "In24 Ga12 Zn36 O90", "side_Å": 12.76, "film's_density_g/cm³": 6.06}, "charge": "+2", "metals_about_the_vacant_site_in_the_perfect_film": "Ga2Zn2", "atoms_within_4_Å_of_the_defect_or_described_below,_by_their_numbers_in_this_cell,_xyz_in_Å": "the vacant site: 0.00 0.00 0.00; Ga 31: -1.66 -0.02 1.01; O 152: -1.41 -1.42 -0.31; O 150: 1.31 -1.67 -0.69; O 130: -0.51 1.25 1.80; Zn 37: 0.83 2.15 0.67; Ga 35: -0.12 -1.59 -1.85; Zn 52: 2.16 -1.02 0.86; O 72: 0.67 2.35 -1.21; O 94: 2.20 0.97 1.42; O 153: -2.80 1.14 0.17; O 127: -1.50 -0.42 -2.72; O 89: -1.98 -1.15 2.46; O 78: 1.62 -1.49 2.72; Zn 50: 2.35 1.83 -1.94; Zn 45: -0.22 -2.03 2.95; Zn 58: -1.73 -3.10 0.61; In 10: -2.83 1.34 -1.98; Zn 41: -2.89 -1.64 -1.71", "about_this_form": ["The film doesn't go back once this defect is undone, so its changes include a lasting rearrangement."], "nuclei": [{"nucleus": "¹⁷O of atom 127", "is": "the most changed O within 4 Å", "neighbours_(and_how_many_O_each_metal_has)": "Zn at 1.94 Å (4 O), Ga at 2.01 Å (5 O), Zn at 2.12 Å (4 O), In at 2.33 Å (6 O)", "from_the_defect_Å": 3.14, "in_the_perfect_film": "Zn at 1.89 Å (3 O), Ga at 1.90 Å (5 O), In at 2.12 Å (6 O)", "moved_from_there_Å": 0.43, "in_the_perfect_film_in_r²SCAN": {"C_Q_MHz": 5.87, "η": 0.61}, "C_Q_MHz": {"r²SCAN": -3.39, "LAK": -3.2, "HSE06": -3.58}, "η": {"r²SCAN": 0.59, "LAK": 0.51, "HSE06": 0.62}}, {"nucleus": "⁶⁷Zn of atom 41", "is": "the most changed metal within 4 Å", "neighbours": "O at 1.92, 1.93, 2.05 and 2.12 Å; nearest metal Ga at 2.78 Å", "from_the_defect_Å": 3.74, "in_the_perfect_film": "O at 1.87, 1.93, 1.96 and 2.01 Å; nearest metal Zn at 2.87 Å", "moved_from_there_Å": 1.05, "in_the_perfect_film_in_r²SCAN": {"C_Q_MHz": 15.0, "η": 0.94}, "C_Q_MHz": {"r²SCAN": 26.6, "LAK": 27.2, "HSE06": 27.2}, "η": {"r²SCAN": 0.42, "LAK": 0.42, "HSE06": 0.44}}], "other_atoms_within_4_Å": {"columns": "the atom (and its neighbours), its distance from the defect in Å, C_Q in MHz in the perfect film in r²SCAN, the same here in r²SCAN, LAK and HSE06, and η here in r²SCAN", "rows": ["Ga 31 (4 O) 1.94 19.5 27.1 27.0 28.0 0.57", "O 152 (Ga2Zn2) 2.02 -1.09 -3.20 -3.11 -3.31 0.79", "O 150 (GaZn2, was GaZn3) 2.23 3.28 5.25 4.85 5.46 0.77", "O 130 (Ga2Zn, was GaZn2) 2.25 4.68 5.42 5.12 5.60 0.56", "Zn 37 (4 O) 2.40 -18.7 -21.1 -21.3 -22.2 0.33", "Ga 35 (5 O) 2.44 19.6 -19.9 -20.0 -20.9 0.70", "Zn 52 (4 O, was 5 O) 2.53 7.7 24.9 25.4 25.4 0.44", "O 72 (InZn2) 2.72 5.56 4.52 4.22 4.72 0.43", "O 94 (In2Zn2) 2.79 2.92 -1.53 -1.48 1.65 0.98", "O 153 (InGaZn) 3.03 5.42 5.44 5.17 5.65 0.55", "O 89 (In2GaZn, was InGaZn) 3.36 -4.21 2.92 2.84 -3.02 0.98", "O 78 (InZn3) 3.50 -1.68 1.28 1.21 1.31 0.55", "Zn 50 (4 O) 3.55 -26.9 -23.6 23.8 -24.9 0.98", "Zn 45 (4 O) 3.59 -12.6 18.0 18.3 18.4 0.62", "Zn 58 (4 O) 3.61 24.1 29.1 29.6 29.4 0.46", "In 10 (6 O) 3.71 82 -186 -184 -198 0.47"]}, "run_times": ["r²SCAN ground state, with core levels and field gradients, in VASP, 2 runs (161 to 162 atoms): 465 to 673 s each on 16 vCPUs (AMD EPYC, Intel Xeon).", "LAK ground state, with core levels and field gradients, in VASP (161 atoms): 692 s on 16 vCPUs (Intel Xeon).", "HSE06 ground state, with core levels and field gradients, in VASP (161 atoms): 3,200 s on 16 vCPUs (AMD EPYC)."]}